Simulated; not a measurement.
{"formula": "KTaCl6", "space_group": "C2/c", "property": "band gap under pressure", "method": {"name": "r²SCAN+rVV10, from cells of slightly less and more volume with the shape and atoms relaxed, at 0 K", "program": "dft", "known_error": "In our tests of r²SCAN on nine mostly stiff crystals without moments, the gap's dE/d ln V was on average 1.0 eV from the measured one and its dE/dP 7 meV per GPa, though a soft crystal's error per GPa can be many times that."}, "notes": ["The slopes leave out spin–orbit coupling, which can change them.", "The remaining notes are on the crystal's structure and ground state.", "The gap of a halide in r²SCAN+rVV10 is typically 25 to 35% too narrow, by our tests."], "caution": "Some of these results are doubtful; see the notes after them.", "structure": {"cell": {"a": 11.735, "b": 6.111, "c": 11.823, "beta": 101.77}, "sites": [["K", "4e", 0, 0.09, 0.25], ["Ta", "4c", 0.25, 0.25, 0], ["Cl", "8f", 0.0767, 0.4033, 0.8933], ["Cl", "8f", 0.1453, 0.0649, 0.5319], ["Cl", "8f", 0.2132, 0.4077, 0.1709]], "relaxed_in": "r²SCAN+rVV10", "starting_structure": "a calculated one from the Materials Project"}, "values": {"gap_slope_with_pressure_meV_per_GPa": -65.9, "gap_slope_with_log_volume_eV": 1.11, "least_direct_gap_slope_with_log_volume_eV": 0.61, "hydrostatic_bulk_modulus_GPa": 16.9}, "ground_state": {"method": "r²SCAN+rVV10", "program": "dft", "energy_above_hull_meV_per_atom": 0, "band_gap_eV": 3.02, "band_gap_with_spin_orbit_eV": 2.96, "magnetic_order": "none"}, "notes_on_the_results": {"notes": ["With 2% less and more volume (steps of 0.02 in ln V), and the shape and atoms relaxed, the pressure changes by +0.36 and −0.31 GPa, which is a bulk modulus of 16.9 GPa. Each 1% of volume changes a by 0.30%, b by 0.41% and c by 0.29%, and the angles too.", "The r²SCAN+rVV10 gap changes by −23 meV when squeezed and by +21 meV when stretched, so dE/d ln V is 1.11 eV and dE/dP is −65.9 meV per GPa.", "The least direct gap changes by −12 meV when squeezed and by +12 meV when stretched, so its dE/d ln V is 0.61 eV and its dE/dP is −36.2 meV per GPa.", "A slope of under 1 eV in the volume is within the method's error, so even its sign is unsure."]}, "run_times": {"this_property": ["r²SCAN+rVV10 relaxation in a fixed cell, 9 runs (16 atoms, 98 k-points): from 9 s to 22 s (both of those: 3 steps) on 16 vCPUs, summing to 2.5 min.", "r²SCAN+rVV10 single point with band energies, 3 runs (16 atoms, 24 k-points): from 8 s to 11 s (both of those: bands at 35 k-points) on 16 vCPUs (Intel Xeon), summing to 28 s.", "Together these used 47 vCPU-minutes."]}}